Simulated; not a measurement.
{"step": "Si–O + HCl → Si–Cl + H–O", "site": "one of the stack's own Si–O bonds", "place": "2.7 Å into the amorphous SiO₂ from interface 1, amorphous La₂O₃ under amorphous SiO₂", "stack": "amorphous La₂O₃ on amorphous SiO₂", "series": ["the reactions of one bond (at Si124–O60, one of the stack's own Si–O bonds) in a stack of amorphous La₂O₃ on amorphous SiO₂, by the reagent"], "model": "The clean cell has 195 atoms and is 11.0 × 11.0 Å in the plane. It repeats 13 Å of amorphous La₂O₃ and 13 Å of amorphous SiO₂, with no vacuum. The periodic stack has 13 Å of amorphous La₂O₃ and 13 Å of amorphous SiO₂, with two abrupt interfaces and no hydrogen. Both glasses were melted and quenched together, with walls to keep their cations from mixing, on the learned potential NEP89, and then annealed on the learned potential PET-MAD, while a restraint kept the layers from polarising along the normal. This one was chosen from 8 that r²SCAN relaxed, by their energies, gaps, built-in fields and odd coordinations. r²SCAN aged it by keeping whichever of 280 local disturbances lowered it, and relaxed its atoms and its period at a fixed area. It is one model of many possible local structures.", "method": "Plane-wave PAW DFT in our DFT code, with waves that fade out about a cutoff of 510 eV and end at 561, the one k-point (¼, ¼, ¼) and 0.01 eV of Gaussian smearing. A model of springs sketched routes for this step, with its possible partners and the sides from which they meet. PET-MAD and another learned potential followed those, and proposed 2 routes. The meta-GGA r²SCAN took a single point at each one's top, and relaxed the ends of each, with all atoms free in a fixed lattice. It ran a climbing-image nudged elastic band of five inner images on 1 of them. The screened hybrid HSE06 then relaxed that route's ends and band again. The values in the double range-separated hybrid HISS are single points on HSE06's structures. The values in r²SCAN+rVV10 and the GGA RPBE are single points on r²SCAN's structures. The periodic images of each stage's fitted dipole are removed by this study's own model of layered dielectrics. Every functional's start, top and end were solved with a search for lower electronic states. This is one step at one site of one model, and another mechanism can be lower. The energies have no vibrations, tunnelling or temperature.", "known_errors": "Against 10 measured activation energies of H₂'s reaction with dangling bonds and of the H's loss, with zero-point terms, HSE06 was 0.35 eV off on average (16% of their size). That missed our marks, but beat predicting no change between like cases. The others' mean misses were: HISS 0.36 eV (17%), r²SCAN 0.39 eV (18%). At the Si and Ge of a channel, its barriers counted from H₂ in the gas were on average 0.33 eV too low (21%), and its energies to free an H atom 0.48 eV too high (18%). Some of the measured barriers count from H₂ dissolved in the oxide, which could move that first error by 0.1 eV (6%) either way. Those are all in Si, SiGe, SiC or SiO₂, and no other material's, passivant's or step's energy was checked. In 162 cases drawn at random, a wider search from another seed found a top over 0.1 eV lower in r²SCAN for 11, by up to 1.05 eV (65% of its barrier). In 124 cases, VASP's r²SCAN barrier on the same structures differed by 0.01 eV on average (0.9%).", "notes": ["In HSE06 an atom over 5 Å away moves by over 0.4 Å between the ends, so the energies may include a change in the stack itself."], "conventions": "The reaction energy is the end's less the start's. Each is this route's own local minimum, with the reactants or the products side by side, and their lowest form can lie well under it. Atoms keep their numbers in the clean stack, but for added ones and the site's own H, which follow those, and z runs across the layers. Each near atom is given in one periodic image, so a bond may cross the cell's edge. An IAO charge is an atom's charge in our DFT code's intrinsic atomic orbitals.", "bonds_in_HSE06": {"broken": ["O60–Si124", "Cl196–H197"], "formed": ["La5–O183", "O60–H197", "Si124–Cl196"]}, "barrier_eV": {"HSE06": 3.02, "HISS": 3.14, "r²SCAN": 2.96, "r²SCAN+rVV10": 2.91, "RPBE": 3.23}, "reverse_barrier_eV": {"HSE06": 3.62, "HISS": 3.78, "r²SCAN": 3.48, "r²SCAN+rVV10": 3.4, "RPBE": 3.72}, "reaction_energy_eV": {"HSE06": -0.6, "HISS": -0.65, "r²SCAN": -0.52, "r²SCAN+rVV10": -0.49, "RPBE": -0.5}, "eV over the neutral site alone and HCl in the gas": {"start": {"HSE06": -0.02, "HISS": -0.05, "r²SCAN": -0.2, "r²SCAN+rVV10": -0.45, "RPBE": 0.21}, "top": {"HSE06": 3.0, "HISS": 3.09, "r²SCAN": 2.76, "r²SCAN+rVV10": 2.46, "RPBE": 3.44}, "end": {"HSE06": -0.63, "HISS": -0.69, "r²SCAN": -0.72, "r²SCAN+rVV10": -0.94, "RPBE": -0.28}}, "agreement_of_the_functionals": {"spread_of_the_barrier": "0.32 eV, or 11% of HSE06's barrier", "all_give_the_reaction_energy_one_sign": true}, "paths": {"HSE06": {"distance_along_it_angstrom": [0.0, 1.73, 3.79, 5.74, 8.04, 10.61, 13.29], "uncorrected_energy_eV": [0.0, 0.12, 0.22, 0.78, 3.02, 1.05, -0.6], "lengths_angstrom": {"La5–O183": [3.78, 3.79, 3.82, 3.86, 3.85, 3.42, 2.95], "O60–Si124": [1.67, 1.67, 1.67, 1.67, 1.82, 2.85, 3.73], "O60–H197": [4.55, 4.76, 4.24, 3.32, 1.14, 0.97, 0.99], "Si124–Cl196": [3.73, 3.76, 3.78, 3.41, 2.55, 2.06, 2.02], "Cl196–H197": [1.28, 1.28, 1.28, 1.28, 1.71, 3.92, 5.24]}}, "r²SCAN": {"distance_along_it_angstrom": [0.0, 2.42, 5.02, 7.26, 9.29, 11.28, 13.08], "uncorrected_energy_eV": [0.0, 0.15, 0.76, 2.96, 1.86, -0.15, -0.52], "lengths_angstrom": {"La5–O183": [3.75, 3.8, 3.85, 3.83, 3.54, 3.06, 2.99], "O60–Si124": [1.67, 1.67, 1.68, 1.83, 2.39, 3.44, 3.69], "O60–H197": [4.58, 4.01, 3.26, 1.13, 0.98, 0.97, 0.99], "Si124–Cl196": [3.7, 3.9, 3.41, 2.55, 2.1, 2.03, 2.03], "Cl196–H197": [1.29, 1.28, 1.29, 1.74, 3.55, 4.53, 5.22]}}}, "hydrogen's_vibrations_in_r²SCAN": {"moving_atoms_with_all_others_held": ["H197"], "harmonic_modes_per_cm": {"start": [229, 326, 2850], "top": ["212i", 1283, 1637], "end": [778, 1057, 3111]}, "zero_point_energy_to_add_eV": {"barrier": {"H": -0.03, "D": -0.021}, "reverse_barrier": {"H": -0.126, "D": -0.089}, "reaction_energy": {"H": 0.096, "D": 0.068}}}, "rates": {"about": "Estimates as (kT/h) exp(−barrier/kT), with any zero-point term above, and with no entropy or tunnelling. They are for atoms that already lie as at that end, so the supply of a reactant isn't in them. A barrier under 0.15 eV has none, nor has a path with no top between its ends, or an end that is held or that lies over a dip. The isotope ratio is from the harmonic partition functions of the modes above. An error of 0.1 eV is a factor of 18 at 125 °C, and of 6 at 400 °C.", "forward at 125 °C": {"log10_per_second": {"HSE06": -24.9, "HISS": -26.4, "r²SCAN": -24.2, "r²SCAN+rVV10": -23.5, "RPBE": -27.6}, "spread_in_decades": 4.1, "rate_over_that_with_D_for_every_moving_H": 1.9}, "forward at 400 °C": {"log10_per_second": {"HSE06": -9.2, "HISS": -10.1, "r²SCAN": -8.8, "r²SCAN+rVV10": -8.4, "RPBE": -10.8}, "spread_in_decades": 2.4, "rate_over_that_with_D_for_every_moving_H": 1.7}, "reverse at 125 °C": {"log10_per_second": {"HSE06": -31.3, "HISS": -33.3, "r²SCAN": -29.5, "r²SCAN+rVV10": -28.5, "RPBE": -32.6}, "spread_in_decades": 4.8, "rate_over_that_with_D_for_every_moving_H": 3.2}, "reverse at 400 °C": {"log10_per_second": {"HSE06": -13.0, "HISS": -14.2, "r²SCAN": -12.0, "r²SCAN+rVV10": -11.4, "RPBE": -13.8}, "spread_in_decades": 2.8, "rate_over_that_with_D_for_every_moving_H": 2.2}}, "electrons_in_HSE06": {"gap of amorphous La₂O₃, eV": 4.72, "start": {"iao_charges": {"Cl196": -0.22, "H197": 0.24, "O60": -0.89, "Si124": 1.81}, "localised orbitals over the valence edge of amorphous La₂O₃": [{"eV": -1.76, "spin": "both", "filling": 1.0, "largest_shares": {"Cl196": 0.44}}, {"eV": -1.74, "spin": "both", "filling": 1.0, "largest_shares": {"Cl196": 0.28}}]}, "top": {"iao_charges": {"Cl196": -0.41, "H197": 0.33, "O60": -0.79, "Si124": 1.75}, "localised orbitals over the valence edge of amorphous La₂O₃": [{"eV": -0.97, "spin": "both", "filling": 1.0, "largest_shares": {"Cl196": 0.33, "O172": 0.06}}, {"eV": -0.71, "spin": "both", "filling": 1.0, "largest_shares": {"Cl196": 0.53}}]}, "end": {"iao_charges": {"Cl196": -0.3, "H197": 0.39, "O60": -0.81, "Si124": 1.67}}}, "ends_in_HSE06": {"start": [{"atom": "Cl196", "bonds_angstrom": {"H197": 1.283}}, {"atom": "H197", "bonds_angstrom": {"Cl196": 1.283}}, {"atom": "O60", "bonds_angstrom": {"Si99": 1.666, "Si124": 1.671, "La36": 2.771}, "bond_angles_degrees": [115.5, 121.3, 122.7]}, {"atom": "Si124", "bonds_angstrom": {"O46": 1.603, "O172": 1.608, "O148": 1.63, "O60": 1.671}, "bond_angles_degrees": [104.2, 105.4, 108.3, 109.7, 113.6, 115.6]}], "end": [{"atom": "Cl196", "bonds_angstrom": {"Si124": 2.025}}, {"atom": "H197", "bonds_angstrom": {"O60": 0.99}}, {"atom": "O60", "bonds_angstrom": {"H197": 0.99, "Si99": 1.625, "La36": 2.512}, "bond_angles_degrees": [85.3, 118.6, 148.3]}, {"atom": "Si124", "bonds_angstrom": {"O46": 1.605, "O148": 1.608, "O172": 1.622, "Cl196": 2.025}, "bond_angles_degrees": [107.2, 107.9, 108.1, 109.5, 110.0, 114.0]}]}, "near_atoms_in_HSE06_angstrom": {"start": {"H197": [-2.18, 2.55, 1.69], "O60": [1.38, 0.85, -0.59], "Cl196": [-3.19, 3.03, 1.08], "Si124": [0.08, 1.85, -0.28], "O43": [0.95, -1.2, 0.95], "Si99": [2.08, -0.1, 0.59], "O172": [-1.19, 1.29, -1.1], "O148": [-0.07, 1.83, 1.34], "Si106": [-1.58, 0.1, -2.19], "O181": [-0.21, -0.47, -2.81], "O150": [2.32, 0.9, 1.84], "O78": [-2.41, -1.04, -1.36], "Si111": [1.18, 1.92, 2.39], "O46": [0.34, 3.38, -0.67], "O145": [3.49, -0.76, 0.19], "La36": [2.07, 0.58, -3.26], "O157": [3.5, 2.18, -2.16], "La5": [-0.18, -2.92, -3.45], "O151": [3.82, -1.07, -2.85], "O133": [1.75, 3.4, 2.51], "Si102": [-0.13, 4.68, -1.54], "O63": [-0.63, 4.17, -2.97], "O80": [5.22, 1.08, -0.32], "O183": [-1.3, -5.41, -0.84], "O65": [-1.84, 2.71, 5.21], "O161": [5.16, 3.64, -0.65], "O192": [-4.13, 3.71, 4.28], "O175": [-5.35, -5.11, 0.66]}, "top, those over 0.1 Å from the start": {"H197": [0.0, 0.0, 0.0], "O60": [0.9, 0.58, -0.39], "Cl196": [-1.42, 0.04, 0.94], "Si124": [-0.26, 1.98, -0.22], "O43": [1.2, -1.33, 1.21], "Si99": [2.07, -0.09, 0.72], "O172": [-1.39, 1.57, -1.36], "O148": [-0.03, 2.41, 1.33], "Si106": [-1.73, 0.24, -2.33], "O181": [-0.32, -0.32, -2.87], "O150": [2.25, 1.11, 1.77], "O78": [-2.55, -0.95, -1.58], "Si111": [1.1, 2.08, 2.43], "O46": [0.28, 3.37, -0.88], "O145": [3.49, -0.58, 0.19], "La36": [1.99, 0.63, -3.31], "O157": [3.41, 2.08, -2.05], "La5": [-0.27, -2.84, -3.48], "O133": [1.83, 3.41, 2.9], "Si102": [-0.24, 4.71, -1.65], "O63": [-0.73, 4.28, -3.11], "O80": [5.31, 1.17, -0.26], "O183": [-1.44, -5.45, -0.9], "O65": [-1.79, 2.63, 5.21], "O161": [5.02, 3.69, -0.68], "O192": [-4.0, 3.71, 4.23]}, "end, those over 0.1 Å from the start": {"H197": [0.76, -0.17, -1.26], "O60": [1.64, 0.15, -0.93], "Cl196": [-2.85, 2.83, 1.07], "Si124": [-1.09, 2.48, 0.13], "O43": [1.02, -1.41, 0.97], "Si99": [2.17, -0.39, 0.51], "O172": [-1.41, 1.57, -1.17], "O148": [-0.1, 1.77, 1.19], "Si106": [-1.65, 0.28, -2.18], "O181": [-0.21, -0.34, -2.58], "O150": [2.31, 0.84, 1.54], "O78": [-2.51, -0.85, -1.39], "Si111": [1.2, 1.84, 2.16], "O46": [-0.41, 3.86, -0.32], "O145": [3.64, -1.04, 0.38], "La36": [2.13, 0.66, -3.34], "La5": [-0.22, -2.82, -3.41], "O133": [1.79, 3.31, 2.29], "Si102": [-0.13, 4.89, -1.54], "O63": [-0.54, 4.24, -2.94], "O80": [5.1, 1.04, -0.28], "O183": [-0.99, -4.73, -1.29]}}, "run_times": ["r²SCAN relaxation in our DFT code (195 atoms): 94 s on 16 vCPUs (AMD EPYC).", "r²SCAN single point with a search for lower states in our DFT code, 4 runs (195 to 197 atoms): 114 to 329 s each on 16 vCPUs (AMD EPYC, Intel Xeon).", "sketches of the reaction's routes from a model of springs: 4 s on 2 vCPUs (AMD EPYC).", "searches for saddles and their ends with a learned potential, and not DFT (197 atoms): 20 s on one shared H100.", "r²SCAN single point in our DFT code, 2 runs (197 atoms): 38 to 53 s each on 16 vCPUs (AMD EPYC, Intel Xeon).", "r²SCAN relaxation of a reaction's end in our DFT code, 4 runs (197 atoms): 146 to 320 s each on 16 vCPUs (AMD EPYC, Intel Xeon).", "search of the reaction's routes with the learned potential PET-MAD (197 atoms): 745 s on 16 vCPUs (AMD EPYC).", "r²SCAN elastic band in our DFT code (197 atoms): 1,464 s on 16 vCPUs (Intel Xeon).", "HSE06 relaxation in our DFT code (195 atoms): 438 s on 16 vCPUs (AMD EPYC).", "HSE06 single point with a search for lower states in our DFT code (195 atoms): 28 s on one H200.", "HSE06 relaxation of a reaction's end in our DFT code, 2 runs (197 atoms): 424 to 779 s each on 16 vCPUs (AMD EPYC, Intel Xeon).", "HSE06 elastic band in our DFT code (197 atoms): 2,990 s on 32 vCPUs (AMD EPYC).", "HSE06 single point with a search for lower states in our DFT code, 3 runs (197 atoms): 32 to 34 s each on one H100.", "HISS single point with a search for lower states in our DFT code, 3 runs (197 atoms): 46 s each on one H100.", "HISS single point with a search for lower states in our DFT code (195 atoms): 43 s on one H200.", "RPBE single point with a search for lower states in our DFT code, 4 runs (195 to 197 atoms): 122 to 205 s each on 16 vCPUs (AMD EPYC, Intel Xeon, Intel Xeon 6975P-C).", "r²SCAN+rVV10 single point with a search for lower states in our DFT code, 4 runs (195 to 197 atoms): 124 to 275 s each on 16 vCPUs (AMD EPYC, AMD EPYC 9755, Intel Xeon).", "r²SCAN displacements of hydrogen in our DFT code, 3 runs (197 atoms): 192 to 375 s each on 16 vCPUs (Intel Xeon, Intel Xeon 6975P-C)."]}